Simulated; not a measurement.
{"formula": "Yb3O4Br", "space_group": "Cmcm", "property": "electric field gradients and quadrupole couplings", "method": {"name": "r²SCAN", "program": "dft", "known_error": "In our tests on 74 crystals, none a known magnet or with a U, 83 quadrupole couplings lay typically 10% from the measured ones, but small ones can be far off, and in four salts with nearly degenerate d orbitals Fe's Mössbauer splittings were mostly 1.6 to 3 times too large."}, "notes": ["The gradients are for atoms at rest. Vzz is the tensor's principal value of largest size. A coupling is the size of eQVzz/h, for the isotope's tabulated quadrupole moment Q (Stone, IAEA, INDC(NDS)-0833, 2021). A site's number counts its element's sites in the structure's order.", "Spin–orbit coupling is left out, which can move the gradients at and beside Yb. In our tests it moved some heavy elements' by next to nothing, and Bi's in Bi₂Se₃ by over half.", "The gradients are those of the magnetic state, whose order, uneven filling of the orbitals or slight distortion can give a site a gradient or an asymmetry that the structure's symmetry forbids. Where it makes a site's atoms differ, the largest is given. An NQR line leaves out the hyperfine field of that order, which would split it.", "The remaining notes are on the crystal's structure and ground state.", "r²SCAN binds trivalent Yb too weakly, by about 0.6 eV for each Yb atom beyond its usual error, and divalent YbCl₂ by 0.4, in our tests against measurement. It also puts Yb's filled 4f levels too high, which narrows the gap of a compound of divalent Yb or closes it.", "Beside the open 4f shell of trivalent Ce, Eu or Yb, the gap in r²SCAN usually opens at the 4f levels, and was 4 to 8 times too narrow in our tests on five oxides.", "r²SCAN can choose the wrong magnetic order, or give one to a crystal that really has none."], "caution": "Some of these results are doubtful; see the notes after them.", "values": {"sites": {"Yb1": {"Vzz_1e21_V_per_m2": null}, "Yb2": {"Vzz_1e21_V_per_m2": null}, "O1": {"Vzz_1e21_V_per_m2": 0.3, "asymmetry": 0.43, "isotope": "17O", "quadrupole_coupling_size_MHz": 0.185, "highest_NQR_line_MHz": 0.054}, "O2": {"Vzz_1e21_V_per_m2": -0.28, "asymmetry": 0.04, "isotope": "17O", "quadrupole_coupling_size_MHz": 0.175, "highest_NQR_line_MHz": 0.053}, "O3": {"Vzz_1e21_V_per_m2": 0.22, "asymmetry": 0.62, "isotope": "17O", "quadrupole_coupling_size_MHz": 0.135, "highest_NQR_line_MHz": 0.038}, "Br": {"Vzz_1e21_V_per_m2": -9.19, "asymmetry": 0.55, "Vzz_axis": "at 84° to its shortest bond (to Yb)", "isotope": "79Br", "quadrupole_coupling_size_MHz": 68.6, "highest_NQR_line_MHz": 36.0}}}, "structure": {"cell": {"a": 3.992, "b": 11.538, "c": 11.362}, "sites": [["Yb", "4c", 0, 0.3796, 0.25], ["Yb", "8f", 0, 0.3165, 0.6023], ["O", "4c", 0, 0.5656, 0.25], ["O", "4c", 0, 0.8076, 0.25], ["O", "8f", 0, 0.2694, 0.0895], ["Br", "4a", 0, 0, 0]], "relaxed_in": "r²SCAN", "starting_structure": "a guess, made by putting other elements into another crystal's structure, and relaxing or resizing it with learned potentials"}, "ground_state": {"method": "r²SCAN", "program": "dft", "energy_above_hull_meV_per_atom": 20, "magnetic_order": "ferromagnetic", "kind_of_order_is_decided_in_this_method": false}, "notes_on_the_results": {"notes": ["In 10²¹ V/m², Vzz comes out as +18.5 (asymmetry 0.68) at Yb1 and +18.8 (asymmetry 0.86) at Yb2. That isn't given as a value, since the f shell may be partly filled, and this calculation can't be relied on for which of its orbitals are filled.", "By Löwdin's projections, Br's p orbital along the axis of Vzz holds 1.80 electrons, and the two across it 1.75 each on average. These counts move charge from anions to cations, so they compare only between sites with like neighbours, and to about 0.03 electron. In our tests an imbalance of under 0.2 electron followed the gradient poorly.", "Where the asymmetry is near 1, Vzz's sign and axis say little.", "The remaining notes are on the crystal's structure and ground state.", "The magnetic order is undecided, since the lowest states are too close to rank with confidence."]}, "run_times": {"this_property": ["r²SCAN single point with electric field gradients (16 atoms, 180 k-points, spin-polarised): 70 s on 16 vCPUs (Intel Xeon).", "r²SCAN single point (16 atoms, 180 k-points, spin-polarised): 78 s on 16 vCPUs (Intel Xeon).", "Together these used 39 vCPU-minutes."]}}